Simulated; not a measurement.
{"material": "amorphous Ti₄₉Ge₃₄Al₁₇ oxide", "nominal_atomic_percent": {"Al": 5.83, "Ge": 11.66, "O": 65.69, "Ti": 16.81}, "how_its_cells_were_made": "The learned potential PET-MAD-S 1.6 cooled 6 melts of about 102 atoms (starting temperature 3200 to 3600 K) at 69 to 79 K/ps, with its pressure corrected to DFT's, to 45% of their starting temperature, and then to 300 K in a few ps. VASP, in r²SCAN+rVV10 without spin, then relaxed each glass's atoms and volume at 0 K. Springs kept the hot anions from pairing. So fast a quench leaves more disorder than a real glass has, and the composition may really crystallise or unmix.", "cell": "Number 5 of 6. One cell's values scatter about the glass's.", "atoms_in_the_cell": {"Al": 6, "Ge": 12, "O": 67, "Ti": 17}, "structure": {"method": "A learned potential's quench, last relaxed in r²SCAN+rVV10 by our DFT code.", "cubic_cell_side_angstrom": 10.95, "positions_angstrom": {"Al": [[10.21, 0.75, 4.71], [10.88, 6.28, 9.22], [2.32, 0.09, 8.45], [7.28, 10.66, 5.15], [4.38, 3.97, 9.59], [4.91, 6.83, 3.04]], "Ge": [[8.74, 3.08, 0.8], [3.45, 9.52, 2.68], [5.06, 0.92, 10.37], [1.74, 5.19, 0.34], [7.37, 4.74, 9.84], [7.23, 10.46, 8.43], [0.76, 8.67, 4.14], [3.15, 9.81, 5.82], [8.41, 4.74, 4.7], [5.94, 8.39, 5.95], [4.24, 5.58, 5.21], [7.75, 6.16, 1.85]], "O": [[5.09, 1.81, 6.22], [10.06, 1.24, 3.01], [1.41, 2.09, 0.06], [6.03, 0.63, 8.96], [3.23, 10.84, 1.59], [3.73, 5.54, 3.52], [2.85, 5.93, 6.16], [8.07, 10.52, 2.38], [2.32, 1.96, 8.37], [6.19, 5.88, 2.43], [7.95, 7.74, 1.18], [7.63, 6.58, 9.58], [8.86, 5.62, 3.14], [6.44, 7.38, 7.37], [7.99, 3.11, 10.12], [2.63, 4.22, 1.48], [7.49, 2.47, 1.88], [0.58, 6.07, 1.67], [10.48, 2.32, 8.97], [5.38, 4.37, 5.55], [7.32, 8.98, 9.4], [8.16, 4.97, 0.63], [10.41, 8.6, 1.99], [4.72, 8.33, 10.08], [3.69, 10.29, 4.22], [10.24, 3.61, 1.72], [0.25, 1.94, 5.58], [2.7, 3.13, 5.4], [4.84, 2.61, 10.49], [1.9, 8.57, 2.74], [2.32, 6.84, 0.17], [6.36, 0.86, 4.08], [0.81, 0.01, 9.45], [10.12, 4.48, 5.0], [2.83, 0.33, 6.72], [3.47, 0.24, 9.91], [1.52, 6.73, 8.62], [4.39, 8.9, 6.59], [9.76, 6.32, 7.92], [1.68, 8.89, 5.61], [7.57, 3.28, 4.54], [5.77, 0.3, 0.87], [2.53, 9.26, 8.38], [1.31, 4.51, 3.95], [1.84, 9.14, 0.0], [8.77, 0.41, 5.49], [5.62, 5.19, 9.97], [0.31, 4.79, 10.19], [6.76, 10.07, 6.8], [2.69, 4.48, 9.83], [1.76, 2.16, 2.88], [0.55, 0.09, 1.37], [4.61, 2.87, 3.35], [10.71, 10.08, 4.0], [9.61, 1.51, 0.45], [4.02, 6.6, 8.53], [9.38, 9.97, 0.02], [10.41, 7.49, 10.43], [4.0, 3.9, 7.84], [0.09, 7.07, 4.25], [1.15, 4.17, 7.46], [4.57, 8.31, 2.25], [6.84, 9.02, 4.61], [8.84, 0.15, 8.52], [5.16, 7.08, 4.85], [7.89, 6.06, 5.65], [7.47, 4.58, 8.02]], "Ti": [[3.5, 2.35, 6.82], [8.67, 8.36, 10.59], [0.8, 7.95, 0.95], [5.68, 7.16, 9.19], [10.9, 5.54, 3.33], [1.1, 3.0, 9.33], [2.01, 0.12, 0.26], [2.91, 3.57, 3.14], [2.6, 5.41, 7.87], [0.32, 2.04, 1.81], [8.04, 6.17, 7.48], [10.05, 0.66, 9.74], [5.77, 2.71, 4.74], [9.85, 10.4, 2.04], [2.9, 7.99, 9.51], [0.79, 3.59, 5.66], [6.82, 0.85, 2.26]]}}, "density": {"method": "The volume that VASP's r²SCAN+rVV10 gave after the learned potential's quench.", "known_error": "It was 4% from the measured density (root mean square) in 45 oxide glasses and dense films.", "g_per_cm3": 3.69}, "thermal_conductivity": {"method": "Calculated by the harmonic theory of Allen and Feldman, in r²SCAN+rVV10 without spin, by our plane-wave PAW DFT code. That relaxed the cell's atoms again at its volume, to 0.003 eV/Å, and found its force constants by perturbation theory, at 500 eV and Γ. They were interpolated to 4×4×4 wavevectors, with the long-ranged forces of the Born charges. A mode's diffusivity sums its couplings to the others by the heat flux, and we gave that sum's delta function a Gaussian's standard deviation of 1.2 meV, which is four spacings of the lower half of the modes. The modes have Bose–Einstein statistics, and the structure is frozen at every temperature. Anharmonicity, the long free paths of sound waves, any electrons' heat and a film's interfaces are left out.", "known_error": "It usually reads low, and it failed its check on films. For about 55 bulk oxide glasses at room temperature, it gave a median 0.8 of the measured value, and 0.65 to 1.1 for eight in ten. About a quarter of those were measured as diffusivities, which we multiplied by our own heat capacities. For 19 oxide and nitride films the median was 0.8 too, but that range was 0.5 to 1.6, and it predicted the changes between one laboratory's films no better than assuming none. In–Zn and In–Ga–Zn oxides read 0.45 to 0.75, and no oxide of Hf or Zr could be checked. Other temperatures are nearly unchecked, and the cold values can be much lower still, as Si₃N₄'s was at 100 K.", "at_300_k_w_per_m_k": 0.875, "along_x_y_and_z_at_300_k_w_per_m_k": [0.917, 0.89, 0.819], "by_temperature_w_per_m_k": {"100 K": 0.421, "150 K": 0.594, "200 K": 0.718, "250 K": 0.808, "300 K": 0.875, "400 K": 0.962, "500 K": 1.01, "600 K": 1.04}}, "dielectric_response": {"method": "Perturbation theory in r²SCAN+rVV10 by our DFT code, on a shifted 2×2×2 mesh, with the ions' part from the harmonic modes at Γ. One soft mode can dominate that part in a cell.", "known_error": "These weren't themselves checked against measurements. In 356 oxide cells both constants were a median 2% above those of a method in VASP, whose static constant erred by about 25% against measured oxides. That one was 1.6 to 1.8 times too high for five of nine films with much La or Zr, and only 0.4 to 0.6 of the four highest measured constants, those of Nb₂O₅, SrTa₂O₆, LaLuO₃ and a bismuth borate.", "electronic_dielectric_constant": 3.77, "static_dielectric_constant": 12.8, "mean_born_charges_e": {"Al": 3.04, "Ge": 3.71, "O": -2.1, "Ti": 4.59}}, "run_times": ["r²SCAN+rVV10 relaxation, perturbation theory with a field and Allen–Feldman sums in our DFT code (102 atoms): 659 s on 16 vCPUs (AMD EPYC)."]}